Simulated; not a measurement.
{"formula": "Na3IO4", "space_group": "Pmn2_1", "property": "effective masses", "method": {"name": "r²SCAN without spin–orbit coupling or phonons, as the bare bands' conductivity masses, averaged over each edge's carriers at 300 K", "program": "The DFT code and BoltzTraP2 26.3.1", "known_error": "We have no test on bands as narrow as its holes', whose masses depend strongly on the functional, and whose real carriers often hop as small polarons, while in our tests the electrons' masses of 12 semiconductors were 8% off HSE06's."}, "notes": ["A carrier's mass is the harmonic mean over directions.", "The distance to the next band is the least at one k-point, among the states within 0.1 eV of the edge.", "Spin–orbit coupling on its heavy atoms can change the masses markedly.", "Values are capped at 50 mₑ. A heavier mass is only rough, and the interpolation's noise can make it far too light.", "Coordinates of k are in the reciprocal axes of the conventional cell.", "The remaining notes are on the crystal's structure and ground state.", "The gap in r²SCAN is typically 20 to 30% too narrow, by our tests."], "structure": {"cell": {"a": 9.038, "b": 4.885, "c": 4.894}, "sites": [["Na", "2a", 0, 0.24, 0], ["Na", "4b", 0.2499, 0.2508, 0.4964], ["I", "2a", 0, 0.7584, 0.4851], ["O", "2a", 0, 0.1376, 0.5106], ["O", "2a", 0, 0.7265, 0.107], ["O", "4b", 0.2176, 0.7538, 0.4896]], "relaxed_in": "r²SCAN", "starting_structure": "a calculated one from the Alexandria database"}, "values": {"electron_mass_mₑ": 0.83, "electron_masses_by_direction_mₑ": {"along c": 0.55, "along b": 0.56, "along a": "over 50"}, "electron_density_of_states_mass_mₑ": 2.7, "effective_density_of_conduction_states_at_300_K_per_cm3": 1.1e+20, "conduction_bottom_at": "zone-boundary point k = (0, 0.5, 0.5)", "distance_to_the_next_conduction_band_eV": 0.0, "hole_mass_mₑ": 6.2, "hole_masses_by_direction_mₑ": {"along c": 4.1, "along b": 4.5, "along a": "over 50"}, "hole_density_of_states_mass_mₑ": 10, "effective_density_of_valence_states_at_300_K_per_cm3": 8.3e+20, "valence_top_at": "zone-boundary point k = (0, 0.5, 0.5)", "distance_to_the_next_valence_band_eV": 0.0}, "ground_state": {"method": "r²SCAN", "program": "dft", "energy_above_hull_meV_per_atom": 54, "magnetic_order": "none"}, "notes_on_the_results": {"notes": ["Electrons, whose edge lies at the zone-boundary point k = (0, 0.5, 0.5): 0.55 mₑ along c, 0.56 along b and 110 along a, with a harmonic mean of 0.83. Their density-of-states mass, with all bands and valleys, is 2.67 mₑ. Two bands meet at the edge, to within 5 meV.", "Holes, whose edge lies at the zone-boundary point k = (0, 0.5, 0.5): 4.10 mₑ along c, 4.52 along b and 67 along a, with a harmonic mean of 6.25. Their density-of-states mass, with all bands and valleys, is 10.3 mₑ. At the edge's own wavevector, the next band lies 0.02 eV lower. Among the states within 0.1 eV of the edge, that vertical distance falls to zero."]}, "run_times": {"this_property": ["r²SCAN single point with band energies, 5 runs (16 atoms, 48 k-points): from 6 s (bands at 60 k-points) to 24 s (bands at 320 k-points) on 16 vCPUs, summing to 73 s.", "r²SCAN single point with band energies, 2 runs (16 atoms, 48 k-points): 12 s (bands at 2 k-points) and 19 s (bands at 9 k-points) on 4 vCPUs (Intel Xeon).", "BoltzTraP2, band interpolation and Boltzmann transport (16 atoms, 4 bands, 490 irreducible k-points): 17 s on 4 vCPUs (Intel Xeon).", "Together these used 23 vCPU-minutes."]}}